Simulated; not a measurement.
{"formula": "Bi4Te3", "space_group": "R-3m", "property": "Seebeck coefficient against doping and temperature", "of": {"carriers": "electrons"}, "method": {"name": "Boltzmann equation at a constant relaxation time, on HSE06's bands with spin–orbit coupling, as our own script fitted them to its levels and r²SCAN's", "program": "The DFT code and BoltzTraP2 26.3.1", "known_error": "In our tests on five undoped semimetals at 300 K, it had the wrong sign in two, and missed the measured coefficients by 8 to 79 μV/K, while it gave another, Fe₂VAl, a false gap of about 1 eV. In our tests on 16 doped crystals with gaps under 1 eV in r²SCAN, it missed 66 measured coefficients by 20 μV/K in the median, and nine in ten by under 70."}, "notes": ["BoltzTraP2 interpolated the bands from 635 k-points that symmetry leaves distinct, and misses further points near the edges by about 3 meV.", "Each mass is that of one parabolic band with as many electrons and the same conductivity or Seebeck coefficient. Those are of the electrons alone, and count the undoped crystal's own among them.", "The values without an axis are for grains of all orientations side by side.", "While one sign of carrier conducts, the coefficient depends on how the relaxation time changes with energy, and not on its length. The second set of values has scattering in proportion to the density of states, which in doped crystals missed measurements by more, nearly always falling short, and sometimes had the wrong sign. Among undoped semimetals it had the measured sign in CoSi, NbP, NbAs and TaAs, but on r²SCAN's bands not in Fe₂VAl.", "Doping only moves the Fermi level in the static crystal's bands, which is crude at 10²¹ per cm³. Phonon drag and polarons are left out, and whether the crystal can be so doped or so heated isn't calculated."], "caution": "Some of these results are doubtful; see the notes after them.", "structure": {"cell": {"a": 4.449, "c": 42.438}, "sites": [["Bi", "6c", 0, 0, 0.1472], ["Bi", "6c", 0, 0, 0.2863], ["Te", "3a", 0, 0, 0], ["Te", "6c", 0, 0, 0.4205]], "relaxed_in": "r²SCAN+rVV10", "starting_structure": "a measured one from the Crystallography Open Database"}, "values": {"seebeck_coefficient_microvolt_per_K": null}, "ground_state": {"method": "r²SCAN+rVV10", "program": "dft", "energy_above_hull_meV_per_atom": 0, "magnetic_order": "none"}, "notes_on_the_results": {"notes": ["The fit to HSE06's levels misses by more than our check allows. So the figures are only a guide, and aren't counted as this crystal's values.", "The bands are r²SCAN's, corrected by a fit to HSE06's own levels at 64 k-points. Near the edges the fit misses a point that is left out of it by about 32 meV, on average.", "The bands have an overlap of 0.17 eV, against an overlap of 0.08 eV in r²SCAN with spin–orbit coupling. A narrow gap or an overlap can change much with the method, and these results with it. HSE06 was made self-consistent on a thin k-mesh, which can widen a narrow gap by about 0.05 eV.", "Within 0.3 eV of their bottom, the conduction bands have minima at a point near k = (0, 0.28, 1.28) (6 valleys), at Γ (one valley, 0.11 eV higher), at a point near k = (0.09, 0, 1.03) (6 valleys, 0.18 eV higher) and at a point near k = (0.07, 0.07, 1.5) (6 valleys, 0.18 eV higher). Here k is in the reciprocal axes of the conventional cell. Near the conduction band's bottom the fit misses one of HSE06's own levels by 26 meV, so a valley there may be only the fit's, and the electrons' masses and coefficients may be well off. Valleys with a barrier of under 15 meV between them count as one.", "If the real crystal has a gap, even HSE06 may leave it too narrow or closed, since the structure was relaxed without one, which can move the bonds that set it.", "The undoped crystal's own electrons and holes change the coefficient by 10 μV/K or more up to 10¹⁹ per cm³ at 300 K, up to 10²⁰ at 600 K and up to 10²⁰ at 900 K, and the second set's often at heavier doping and lower temperature too. Those values hang on the overlap, and on giving electrons and holes the same relaxation time.", "The undoped values hang on the overlap, and the coefficient above all on the assumption that electrons and holes have the same relaxation time.", "The highest power factor is sought among the dopings of 10¹⁷ to 10²¹ per cm³ that give the coefficient the carriers' own sign, and leave the Fermi level within 0.5 eV of the overlap. At 300 K its coefficient is under 100 μV/K in size, so the carriers' own conduction of heat would leave a poor thermoelectric.", "The remaining notes are on the crystal's structure and ground state.", "The ground state's bands, in r²SCAN+rVV10, touch or overlap only slightly, and that functional can close a real gap."]}, "run_times": {"this_property": ["r²SCAN single point, 2 runs (7 atoms): 4 s (49 k-points) and 7 s (169 k-points) on 4 vCPUs (AMD EPYC).", "r²SCAN single point with band energies, 5 runs (7 atoms, 98 k-points): from 11 s (bands at 35 k-points) to 16 s (bands at 60 k-points) on 4 vCPUs (AMD EPYC), summing to 68 s.", "r²SCAN single point with band energies (7 atoms, 98 k-points, bands at 341 k-points): 17 s on 16 vCPUs (AMD EPYC).", "r²SCAN+SOC single point with band energies, 11 runs (7 atoms, 100 k-points): from 14 s (bands at 4 k-points) to 1.9 min (bands at 89 k-points) on 16 vCPUs, summing to 9.9 min.", "Gaussian-process model of a hybrid's correction to the bands, 5 runs: 2 s each on 4 vCPUs (AMD EPYC), summing to 10 s.", "HSE06+SOC single point with band energies, 4 runs (7 atoms, 16 k-points, light settings): from 6.0 min to 10 min (both of those: bands at 14 k-points) on 16 vCPUs, summing to 32 min.", "BoltzTraP2, band interpolation and Boltzmann transport (7 atoms, 8 bands, 635 irreducible k-points): 13 s on 4 vCPUs (AMD EPYC).", "BoltzTraP2, band interpolation and search for valleys (7 atoms, 8 bands, 635 irreducible k-points): 11 s on 4 vCPUs (AMD EPYC).", "Together these used 11 vCPU-hours."]}}